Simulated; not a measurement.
{"material": "amorphous B₀.₇Si₀.₃O₁.₆₅ on GaN", "family": "amorphous insulators on GaN and silicon carbide", "design": {"channel": "GaN", "host": "B", "guest": "Si", "share": 0.3, "nitrogen": 0}, "what": "one periodic stack of amorphous B₀.₇Si₀.₃O₁.₆₅ and GaN(0001), with two interfaces", "formula": "Ga120B34H18N120O90Si15", "method": "Quenched from the melt with the learned potential PET-MAD, and partly relaxed in r²SCAN with the channel's inner planes held. The barriers use this stack's line-up, HSE06 edges for the channel, and dielectric-dependent PBE0 edges for the vibrating glass. The channel is two mirrored halves, whose backs are capped with hydrogen and face each other across a gap.", "check_against_measurements": {"summary": "Barriers for holes were compared with 18 photoemission values from three groups, mostly of simple oxides on GaN. A change of insulator within one group's values was 0.63 eV off, against 1.03 eV for predicting no change, but among the metal oxides alone it was hardly better than predicting no change. Barriers for electrons failed the same check (1.6 eV off, no better than no change), and oxynitrides, the interface's own dipole and the other properties are unchecked.", "properties": {"barrier for holes": {"bar": "missed, with an error in a change of 0.63 eV, where 0.5 was allowed and predicting no change gives 1.03", "least_change_taken_as_resolved": "0.65 eV"}}, "failed": {"barrier for electrons": "an error in a change of 1.63 eV, against a bar of 0.50 and 1.60 for predicting no change"}}, "known_limit": "Against 12 measured cases on GaN and SiC, ten of this method's conduction edges were within about 0.8 eV, as often high as low. MgO's was about 3 eV too low, and that of an oxide of Al and Ti 1.5 eV too high. So a change in the barrier for electrons between insulators was no better than predicting none.", "caveats": ["By our own rule, a cell is partly crystallised if its cations' strongest Bragg peak is over half a perfect crystal's. Glassy ones have 0.15 to 0.4 of it, and some lie between.", "The hybrid's gaps of these glasses can miss those of real films by about 2 eV either way. Silica's is 9.9 eV against a measured 8.9 (Afanas'ev and Stesmans, 2000), and MgO's barriers on GaN are 2.3 eV for holes and 0.1 for electrons, against a measured 1.2 and 2.8 (Supardan and colleagues, 2019)."], "quench_ps": 13.8, "partly_crystallised": false, "strongest_bragg_peak_of_the_cations": 0.211, "barriers_ev": {"electrons": 5.395, "holes": 1.659}, "r2scan_gap_at_one_k_point_ev": 1.325, "largest_force_left_ev_angstrom": 0.326, "structure_from_learned_potential": {"lattice_angstrom": [[9.567, 5.524, 0.0], [-9.567, 5.524, 0.0], [0.0, 0.0, 48.822]], "sites_fractional": [["Ga", 0.9985, 0.4988, 0.5672], ["Ga", 0.1727, 0.8332, 0.5757], ["Ga", 0.9989, 0.9997, 0.5692], ["Ga", 0.1654, 0.3371, 0.5752], ["Ga", 0.3369, 0.6701, 0.5731], ["Ga", 0.3375, 0.1728, 0.577], ["Ga", 0.5006, 0.4985, 0.5737], ["Ga", 0.6574, 0.829, 0.5763], ["Ga", 0.5043, 0.0076, 0.5753], ["Ga", 0.668, 0.33, 0.577], ["Ga", 0.8275, 0.663, 0.5744], ["Ga", 0.8349, 0.1688, 0.5751], ["N", 0.1672, 0.6659, 0.5607], ["N", 0.3325, 0.0038, 0.5626], ["N", 0.1664, 0.1681, 0.5623], ["N", 0.3302, 0.5001, 0.561], ["N", 0.4991, 0.8385, 0.5609], ["N", 0.5047, 0.3339, 0.5618], ["N", 0.6652, 0.6695, 0.5609], ["N", 0.8289, 0.995, 0.5625], ["N", 0.6718, 0.1676, 0.5606], ["N", 0.8316, 0.4981, 0.561], ["N", 0.0015, 0.8314, 0.5636], ["N", 0.9994, 0.3332, 0.56], ["Ga", 0.1685, 0.6678, 0.5205], ["Ga", 0.3343, 0.0016, 0.5224], ["Ga", 0.1689, 0.1685, 0.5215], ["Ga", 0.3329, 0.5, 0.5214], ["Ga", 0.5007, 0.8351, 0.5215], ["Ga", 0.5012, 0.3333, 0.522], ["Ga", 0.6657, 0.6674, 0.5216], ["Ga", 0.8305, 0.9989, 0.5215], ["Ga", 0.6672, 0.167, 0.5216], ["Ga", 0.8305, 0.4984, 0.5209], ["Ga", 0.0003, 0.8315, 0.5215], ["Ga", 0.9998, 0.3316, 0.5204], ["N", 0.0, 0.5, 0.5084], ["N", 0.1667, 0.8333, 0.5084], ["N", 0.0, 0.0, 0.5084], ["N", 0.1667, 0.3333, 0.5084], ["N", 0.3333, 0.6667, 0.5084], ["N", 0.3333, 0.1667, 0.5084], ["N", 0.5, 0.5, 0.5084], ["N", 0.6667, 0.8333, 0.5084], ["N", 0.5, 0.0, 0.5084], ["N", 0.6667, 0.3333, 0.5084], ["N", 0.8333, 0.6667, 0.5084], ["N", 0.8333, 0.1667, 0.5084], ["Ga", 0.0, 0.5, 0.4683], ["Ga", 0.1667, 0.8333, 0.4683], ["Ga", 0.0, 0.0, 0.4683], ["Ga", 0.1667, 0.3333, 0.4683], ["Ga", 0.3333, 0.6667, 0.4683], ["Ga", 0.3333, 0.1667, 0.4683], ["Ga", 0.5, 0.5, 0.4683], ["Ga", 0.6667, 0.8333, 0.4683], ["Ga", 0.5, 0.0, 0.4683], ["Ga", 0.6667, 0.3333, 0.4683], ["Ga", 0.8333, 0.6667, 0.4683], ["Ga", 0.8333, 0.1667, 0.4683], ["N", 0.1667, 0.6667, 0.4552], ["N", 0.3333, 1.0, 0.4552], ["N", 0.1667, 0.1667, 0.4552], ["N", 0.3333, 0.5, 0.4552], ["N", 0.5, 0.8333, 0.4552], ["N", 0.5, 0.3333, 0.4552], ["N", 0.6667, 0.6667, 0.4552], ["N", 0.8333, 1.0, 0.4552], ["N", 0.6667, 0.1667, 0.4552], ["N", 0.8333, 0.5, 0.4552], ["N", 0.0, 0.8333, 0.4552], ["N", 1.0, 0.3333, 0.4552], ["Ga", 0.1667, 0.6667, 0.4151], ["Ga", 0.3333, 1.0, 0.4151], ["Ga", 0.1667, 0.1667, 0.4151], ["Ga", 0.3333, 0.5, 0.4151], ["Ga", 0.5, 0.8333, 0.4151], ["Ga", 0.5, 0.3333, 0.4151], ["Ga", 0.6667, 0.6667, 0.4151], ["Ga", 0.8333, 1.0, 0.4151], ["Ga", 0.6667, 0.1667, 0.4151], ["Ga", 0.8333, 0.5, 0.4151], ["Ga", 0.0, 0.8333, 0.4151], ["Ga", 1.0, 0.3333, 0.4151], ["N", 0.0, 0.5, 0.402], ["N", 0.1667, 0.8333, 0.402], ["N", 0.0, 0.0, 0.402], ["N", 0.1667, 0.3333, 0.402], ["N", 0.3333, 0.6667, 0.402], ["N", 0.3333, 0.1667, 0.402], ["N", 0.5, 0.5, 0.402], ["N", 0.6667, 0.8333, 0.402], ["N", 0.5, 0.0, 0.402], ["N", 0.6667, 0.3333, 0.402], ["N", 0.8333, 0.6667, 0.402], ["N", 0.8333, 0.1667, 0.402], ["Ga", 0.0, 0.5, 0.3619], ["Ga", 0.1667, 0.8333, 0.3619], ["Ga", 0.0, 0.0, 0.3619], ["Ga", 0.1667, 0.3333, 0.3619], ["Ga", 0.3333, 0.6667, 0.3619], ["Ga", 0.3333, 0.1667, 0.3619], ["Ga", 0.5, 0.5, 0.3619], ["Ga", 0.6667, 0.8333, 0.3619], ["Ga", 0.5, 0.0, 0.3619], ["Ga", 0.6667, 0.3333, 0.3619], ["Ga", 0.8333, 0.6667, 0.3619], ["Ga", 0.8333, 0.1667, 0.3619], ["N", 0.1667, 0.6667, 0.3488], ["N", 0.3333, 1.0, 0.3488], ["N", 0.1667, 0.1667, 0.3488], ["N", 0.3333, 0.5, 0.3488], ["N", 0.5, 0.8333, 0.3488], ["N", 0.5, 0.3333, 0.3488], ["N", 0.6667, 0.6667, 0.3488], ["N", 0.8333, 1.0, 0.3488], ["N", 0.6667, 0.1667, 0.3488], ["N", 0.8333, 0.5, 0.3488], ["N", 0.0, 0.8333, 0.3488], ["N", 1.0, 0.3333, 0.3488], ["H", 0.3333, 1.0, 0.3279], ["H", 0.1667, 0.1667, 0.3279], ["H", 0.3333, 0.5, 0.3279], ["H", 0.5, 0.8333, 0.3279], ["H", 0.6667, 0.6667, 0.3279], ["H", 0.6667, 0.1667, 0.3279], ["H", 0.8333, 0.5, 0.3279], ["H", 0.0, 0.8333, 0.3279], ["H", 1.0, 0.3333, 0.3279], ["Ga", 0.001, 0.4988, 0.0033], ["Ga", 0.1535, 0.8182, 0.0002], ["Ga", 1.0, 0.0018, 0.0006], ["Ga", 0.1723, 0.3381, 0.9996], ["Ga", 0.337, 0.6674, 0.9996], ["Ga", 0.3461, 0.1597, 0.0007], ["Ga", 0.5037, 0.5041, 0.0005], ["Ga", 0.6689, 0.8355, 0.0018], ["Ga", 0.4946, 0.0068, 0.0009], ["Ga", 0.6777, 0.3379, 0.9997], ["Ga", 0.8284, 0.6641, 0.999], ["Ga", 0.8366, 0.1674, 0.0015], ["N", 0.1714, 0.6627, 0.0136], ["N", 0.3189, 0.9855, 0.0143], ["N", 0.1767, 0.1695, 0.0108], ["N", 0.3359, 0.503, 0.0135], ["N", 0.498, 0.8383, 0.0121], ["N", 0.5054, 0.3346, 0.0115], ["N", 0.6678, 0.6679, 0.0144], ["N", 0.8341, 0.0016, 0.0142], ["N", 0.6686, 0.1649, 0.0138], ["N", 0.8376, 0.5031, 0.0142], ["N", 0.9948, 0.8319, 0.0124], ["N", 0.0024, 0.3324, 0.0143], ["Ga", 0.1683, 0.6667, 0.0536], ["Ga", 0.3311, 0.9977, 0.0539], ["Ga", 0.1682, 0.1674, 0.0525], ["Ga", 0.3336, 0.5007, 0.0533], ["Ga", 0.4994, 0.834, 0.0529], ["Ga", 0.5012, 0.3341, 0.0528], ["Ga", 0.6674, 0.6667, 0.0536], ["Ga", 0.8332, 0.0002, 0.0538], ["Ga", 0.6673, 0.1664, 0.0535], ["Ga", 0.8333, 0.5006, 0.0536], ["Ga", 0.9987, 0.8326, 0.0528], ["Ga", 0.0004, 0.333, 0.0539], ["N", 0.0, 0.5, 0.0663], ["N", 0.1667, 0.8333, 0.0663], ["N", 0.0, 0.0, 0.0663], ["N", 0.1667, 0.3333, 0.0663], ["N", 0.3333, 0.6667, 0.0663], ["N", 0.3333, 0.1667, 0.0663], ["N", 0.5, 0.5, 0.0663], ["N", 0.6667, 0.8333, 0.0663], ["N", 0.5, 0.0, 0.0663], ["N", 0.6667, 0.3333, 0.0663], ["N", 0.8333, 0.6667, 0.0663], ["N", 0.8333, 0.1667, 0.0663], ["Ga", 0.0, 0.5, 0.1064], ["Ga", 0.1667, 0.8333, 0.1064], ["Ga", 0.0, 0.0, 0.1064], ["Ga", 0.1667, 0.3333, 0.1064], ["Ga", 0.3333, 0.6667, 0.1064], ["Ga", 0.3333, 0.1667, 0.1064], ["Ga", 0.5, 0.5, 0.1064], ["Ga", 0.6667, 0.8333, 0.1064], ["Ga", 0.5, 0.0, 0.1064], ["Ga", 0.6667, 0.3333, 0.1064], ["Ga", 0.8333, 0.6667, 0.1064], ["Ga", 0.8333, 0.1667, 0.1064], ["N", 0.1667, 0.6667, 0.1195], ["N", 0.3333, 1.0, 0.1195], ["N", 0.1667, 0.1667, 0.1195], ["N", 0.3333, 0.5, 0.1195], ["N", 0.5, 0.8333, 0.1195], ["N", 0.5, 0.3333, 0.1195], ["N", 0.6667, 0.6667, 0.1195], ["N", 0.8333, 1.0, 0.1195], ["N", 0.6667, 0.1667, 0.1195], ["N", 0.8333, 0.5, 0.1195], ["N", 0.0, 0.8333, 0.1195], ["N", 1.0, 0.3333, 0.1195], ["Ga", 0.1667, 0.6667, 0.1596], ["Ga", 0.3333, 1.0, 0.1596], ["Ga", 0.1667, 0.1667, 0.1596], ["Ga", 0.3333, 0.5, 0.1596], ["Ga", 0.5, 0.8333, 0.1596], ["Ga", 0.5, 0.3333, 0.1596], ["Ga", 0.6667, 0.6667, 0.1596], ["Ga", 0.8333, 1.0, 0.1596], ["Ga", 0.6667, 0.1667, 0.1596], ["Ga", 0.8333, 0.5, 0.1596], ["Ga", 0.0, 0.8333, 0.1596], ["Ga", 1.0, 0.3333, 0.1596], ["N", 0.0, 0.5, 0.1727], ["N", 0.1667, 0.8333, 0.1727], ["N", 0.0, 0.0, 0.1727], ["N", 0.1667, 0.3333, 0.1727], ["N", 0.3333, 0.6667, 0.1727], ["N", 0.3333, 0.1667, 0.1727], ["N", 0.5, 0.5, 0.1727], ["N", 0.6667, 0.8333, 0.1727], ["N", 0.5, 0.0, 0.1727], ["N", 0.6667, 0.3333, 0.1727], ["N", 0.8333, 0.6667, 0.1727], ["N", 0.8333, 0.1667, 0.1727], ["Ga", 0.0, 0.5, 0.2128], ["Ga", 0.1667, 0.8333, 0.2128], ["Ga", 0.0, 0.0, 0.2128], ["Ga", 0.1667, 0.3333, 0.2128], ["Ga", 0.3333, 0.6667, 0.2128], ["Ga", 0.3333, 0.1667, 0.2128], ["Ga", 0.5, 0.5, 0.2128], ["Ga", 0.6667, 0.8333, 0.2128], ["Ga", 0.5, 0.0, 0.2128], ["Ga", 0.6667, 0.3333, 0.2128], ["Ga", 0.8333, 0.6667, 0.2128], ["Ga", 0.8333, 0.1667, 0.2128], ["N", 0.1667, 0.6667, 0.2259], ["N", 0.3333, 1.0, 0.2259], ["N", 0.1667, 0.1667, 0.2259], ["N", 0.3333, 0.5, 0.2259], ["N", 0.5, 0.8333, 0.2259], ["N", 0.5, 0.3333, 0.2259], ["N", 0.6667, 0.6667, 0.2259], ["N", 0.8333, 1.0, 0.2259], ["N", 0.6667, 0.1667, 0.2259], ["N", 0.8333, 0.5, 0.2259], ["N", 0.0, 0.8333, 0.2259], ["N", 1.0, 0.3333, 0.2259], ["H", 0.3333, 1.0, 0.2468], ["H", 0.1667, 0.1667, 0.2468], ["H", 0.3333, 0.5, 0.2468], ["H", 0.5, 0.8333, 0.2468], ["H", 0.6667, 0.6667, 0.2468], ["H", 0.6667, 0.1667, 0.2468], ["H", 0.8333, 0.5, 0.2468], ["H", 0.0, 0.8333, 0.2468], ["H", 1.0, 0.3333, 0.2468], ["O", 0.5203, 0.0412, 0.6117], ["Si", 0.0504, 0.2691, 0.7196], ["O", 0.2238, 0.6602, 0.92], ["O", 0.4569, 0.6332, 0.6463], ["O", 0.9212, 0.1753, 0.8724], ["O", 0.7101, 0.2008, 0.8159], ["B", 0.1887, 0.3368, 0.7726], ["B", 0.7386, 0.5979, 0.6808], ["O", 0.2664, 0.7898, 0.705], ["B", 0.0853, 0.7259, 0.7613], ["O", 0.772, 0.71, 0.9242], ["O", 0.9958, 0.3441, 0.9182], ["O", 0.2456, 0.6714, 0.8444], ["O", 0.8735, 0.4939, 0.7188], ["O", 0.7063, 0.4014, 0.8332], ["O", 0.5526, 0.697, 0.9182], ["O", 0.7673, 0.5917, 0.6079], ["O", 0.2001, 0.147, 0.6498], ["O", 0.0559, 0.5822, 0.8758], ["O", 0.1775, 0.8492, 0.8959], ["O", 0.1262, 0.2215, 0.6975], ["O", 0.1895, 0.0696, 0.8942], ["O", 0.3016, 0.4428, 0.8353], ["B", 0.4888, 0.7225, 0.6244], ["O", 0.0048, 0.2219, 0.6515], ["O", 0.1125, 0.8563, 0.6735], ["B", 0.0242, 0.6253, 0.9507], ["O", 0.217, 0.9745, 0.8533], ["Si", 0.5418, 0.3436, 0.9069], ["B", 0.0036, 0.2439, 0.6237], ["O", 0.4324, 0.8756, 0.9252], ["O", 0.3806, 0.2345, 0.7412], ["O", 0.1462, 0.316, 0.7465], ["O", 0.9761, 0.0135, 0.9642], ["O", 0.6327, 0.4656, 0.9285], ["O", 0.7283, 0.8068, 0.8844], ["O", 0.8466, 0.7253, 0.6892], ["B", 0.3708, 0.2672, 0.7686], ["O", 0.1653, 0.3828, 0.9634], ["O", 0.0573, 0.2072, 0.8324], ["B", 0.2448, 0.2064, 0.8975], ["B", 0.3829, 0.7307, 0.8505], ["O", 0.2866, 0.7737, 0.6529], ["B", 0.9353, 0.0877, 0.9498], ["O", 0.9277, 0.085, 0.9223], ["O", 0.908, 0.1943, 0.9635], ["O", 0.7836, 0.4025, 0.7882], ["B", 0.3104, 0.2534, 0.6359], ["O", 0.468, 0.5194, 0.6083], ["B", 0.4336, 0.5069, 0.6349], ["O", 0.7035, 0.5702, 0.6539], ["O", 0.0967, 0.7419, 0.9656], ["B", 0.2128, 0.9295, 0.8289], ["O", 0.8957, 0.1415, 0.7274], ["B", 0.6419, 0.331, 0.8565], ["O", 0.6537, 0.8202, 0.9649], ["B", 0.4824, 0.211, 0.7528], ["O", 0.1338, 0.8479, 0.7456], ["Si", 0.1114, 0.6883, 0.9017], ["O", 0.7882, 0.5964, 0.9644], ["B", 0.7647, 0.0985, 0.7178], ["O", 0.6364, 0.0079, 0.8466], ["O", 0.0486, 0.5955, 0.6765], ["O", 0.3783, 0.6921, 0.9573], ["B", 0.5455, 0.0358, 0.7406], ["O", 0.4674, 0.6871, 0.8394], ["O", 0.6424, 0.1457, 0.6514], ["O", 0.9889, 0.8566, 0.8753], ["O", 0.9647, 0.6592, 0.7751], ["O", 0.9042, 0.7807, 0.6374], ["B", 0.6835, 0.6183, 0.8219], ["O", 0.4928, 0.5377, 0.9644], ["B", 0.5693, 0.9457, 0.8707], ["B", 0.7318, 0.3339, 0.8118], ["O", 0.3542, 0.2241, 0.6123], ["O", 0.6178, 0.3962, 0.8775], ["O", 0.6133, 0.807, 0.613], ["B", 0.7911, 0.649, 0.6329], ["Si", 0.1415, 0.3722, 0.8248], ["O", 0.9653, 0.9856, 0.673], ["B", 0.7325, 0.5904, 0.9392], ["O", 0.9838, 0.6178, 0.9244], ["O", 0.1297, 0.3328, 0.6115], ["Si", 0.0009, 0.2171, 0.9011], ["O", 0.3626, 0.7208, 0.6118], ["B", 0.9546, 0.1206, 0.8497], ["O", 0.8877, 0.9814, 0.8453], ["B", 0.6871, 0.7376, 0.9082], ["Si", 0.946, 0.4565, 0.6935], ["Si", 0.8506, 0.8387, 0.8615], ["O", 0.3706, 0.3832, 0.6485], ["O", 0.0588, 0.4415, 0.84], ["O", 0.4563, 0.1026, 0.971], ["Si", 0.0219, 0.3599, 0.9506], ["O", 0.0373, 0.3977, 0.7077], ["Si", 0.801, 0.5494, 0.777], ["B", 0.6166, 0.1629, 0.6244], ["O", 0.7278, 0.6097, 0.7965], ["B", 0.1195, 0.5667, 0.8532], ["O", 0.4385, 0.834, 0.8697], ["O", 0.382, 0.3025, 0.904], ["O", 0.7126, 0.3092, 0.9646], ["B", 0.6512, 0.1336, 0.8399], ["O", 0.4734, 0.2436, 0.7803], ["O", 0.6818, 0.2924, 0.6126], ["O", 0.6292, 0.0014, 0.8956], ["B", 0.7559, 0.5041, 0.7222], ["O", 0.181, 0.6789, 0.7573], ["O", 0.1636, 0.27, 0.8973], ["Si", 0.2623, 0.8181, 0.7372], ["O", 0.1324, 0.3826, 0.7919], ["O", 0.5423, 0.532, 0.827], ["O", 0.5422, 0.2079, 0.9197], ["B", 0.3426, 0.7456, 0.933], ["B", 0.4356, 0.5527, 0.8334], ["O", 0.5666, 0.1697, 0.7414], ["O", 0.0006, 0.4906, 0.9632], ["O", 0.6377, 0.0642, 0.9422], ["B", 0.5674, 0.9768, 0.9204], ["B", 0.1398, 0.937, 0.8799], ["O", 0.6748, 0.4974, 0.7003], ["O", 0.6537, 0.0162, 0.7346], ["Si", 0.0788, 0.1489, 0.6679], ["O", 0.8282, 0.3511, 0.6722], ["O", 0.2927, 0.3108, 0.7813], ["O", 0.7757, 0.7099, 0.8404], ["Si", 0.5896, 0.1788, 0.9488], ["O", 0.6055, 0.1937, 0.8591], ["O", 0.7189, 0.519, 0.7479], ["O", 0.2146, 0.8921, 0.8052], ["B", 0.2778, 0.769, 0.6254], ["Si", 0.5276, 0.6832, 0.9511], ["O", 0.4177, 0.9263, 0.747], ["O", 0.1908, 0.7975, 0.6114], ["Si", 0.9607, 0.8405, 0.6683], ["B", 0.7377, 0.2096, 0.6713], ["O", 0.7364, 0.1262, 0.6923], ["Si", 0.1776, 0.7547, 0.6771], ["O", 0.8781, 0.1725, 0.6108]]}, "structure_after_r2scan": {"lattice_angstrom": [[9.567, 5.524, 0.0], [-9.567, 5.524, 0.0], [0.0, 0.0, 48.822]], "sites_fractional": [["Ga", 0.9999, 0.4991, 0.5679], ["Ga", 0.1756, 0.8338, 0.5762], ["Ga", 0.0001, 0.0002, 0.5697], ["Ga", 0.1674, 0.3379, 0.5754], ["Ga", 0.339, 0.6697, 0.5738], ["Ga", 0.3391, 0.1729, 0.577], ["Ga", 0.5017, 0.4985, 0.574], ["Ga", 0.6594, 0.8294, 0.5762], ["Ga", 0.5074, 0.0087, 0.576], ["Ga", 0.6698, 0.33, 0.5771], ["Ga", 0.8278, 0.6631, 0.5752], ["Ga", 0.8367, 0.1685, 0.5751], ["N", 0.1693, 0.666, 0.5611], ["N", 0.3353, 0.0044, 0.5628], ["N", 0.1682, 0.1684, 0.5624], ["N", 0.3314, 0.5007, 0.5607], ["N", 0.5003, 0.8388, 0.5611], ["N", 0.5065, 0.3346, 0.5618], ["N", 0.6662, 0.669, 0.561], ["N", 0.8301, 0.9947, 0.5621], ["N", 0.6738, 0.1681, 0.5606], ["N", 0.8332, 0.4993, 0.5614], ["N", 0.0033, 0.8314, 0.5639], ["N", 0.0009, 0.3338, 0.5601], ["Ga", 0.1688, 0.6678, 0.5209], ["Ga", 0.3348, 0.0017, 0.5227], ["Ga", 0.1691, 0.1686, 0.5217], ["Ga", 0.333, 0.5003, 0.5215], ["Ga", 0.5008, 0.8352, 0.5218], ["Ga", 0.5015, 0.3336, 0.5222], ["Ga", 0.6658, 0.6673, 0.5218], ["Ga", 0.8306, 0.9987, 0.5216], ["Ga", 0.6673, 0.1669, 0.5218], ["Ga", 0.8307, 0.4987, 0.5213], ["Ga", 0.0004, 0.8314, 0.5219], ["Ga", 0.9999, 0.3318, 0.5207], ["N", 0.0, 0.5, 0.5084], ["N", 0.1667, 0.8333, 0.5084], ["N", 0.0, 0.0, 0.5084], ["N", 0.1667, 0.3333, 0.5084], ["N", 0.3333, 0.6667, 0.5084], ["N", 0.3333, 0.1667, 0.5084], ["N", 0.5, 0.5, 0.5084], ["N", 0.6667, 0.8333, 0.5084], ["N", 0.5, 0.0, 0.5084], ["N", 0.6667, 0.3333, 0.5084], ["N", 0.8333, 0.6667, 0.5084], ["N", 0.8333, 0.1667, 0.5084], ["Ga", 0.0, 0.5, 0.4683], ["Ga", 0.1667, 0.8333, 0.4683], ["Ga", 0.0, 0.0, 0.4683], ["Ga", 0.1667, 0.3333, 0.4683], ["Ga", 0.3333, 0.6667, 0.4683], ["Ga", 0.3333, 0.1667, 0.4683], ["Ga", 0.5, 0.5, 0.4683], ["Ga", 0.6667, 0.8333, 0.4683], ["Ga", 0.5, 0.0, 0.4683], ["Ga", 0.6667, 0.3333, 0.4683], ["Ga", 0.8333, 0.6667, 0.4683], ["Ga", 0.8333, 0.1667, 0.4683], ["N", 0.1667, 0.6667, 0.4552], ["N", 0.3333, 1.0, 0.4552], ["N", 0.1667, 0.1667, 0.4552], ["N", 0.3333, 0.5, 0.4552], ["N", 0.5, 0.8333, 0.4552], ["N", 0.5, 0.3333, 0.4552], ["N", 0.6667, 0.6667, 0.4552], ["N", 0.8333, 1.0, 0.4552], ["N", 0.6667, 0.1667, 0.4552], ["N", 0.8333, 0.5, 0.4552], ["N", 0.0, 0.8333, 0.4552], ["N", 1.0, 0.3333, 0.4552], ["Ga", 0.1667, 0.6667, 0.4151], ["Ga", 0.3333, 1.0, 0.4151], ["Ga", 0.1667, 0.1667, 0.4151], ["Ga", 0.3333, 0.5, 0.4151], ["Ga", 0.5, 0.8333, 0.4151], ["Ga", 0.5, 0.3333, 0.4151], ["Ga", 0.6667, 0.6667, 0.4151], ["Ga", 0.8333, 1.0, 0.4151], ["Ga", 0.6667, 0.1667, 0.4151], ["Ga", 0.8333, 0.5, 0.4151], ["Ga", 0.0, 0.8333, 0.4151], ["Ga", 1.0, 0.3333, 0.4151], ["N", 0.0, 0.5, 0.402], ["N", 0.1667, 0.8333, 0.402], ["N", 0.0, 0.0, 0.402], ["N", 0.1667, 0.3333, 0.402], ["N", 0.3333, 0.6667, 0.402], ["N", 0.3333, 0.1667, 0.402], ["N", 0.5, 0.5, 0.402], ["N", 0.6667, 0.8333, 0.402], ["N", 0.5, 0.0, 0.402], ["N", 0.6667, 0.3333, 0.402], ["N", 0.8333, 0.6667, 0.402], ["N", 0.8333, 0.1667, 0.402], ["Ga", 0.0, 0.5, 0.3619], ["Ga", 0.1667, 0.8333, 0.3619], ["Ga", 0.0, 0.0, 0.3619], ["Ga", 0.1667, 0.3333, 0.3619], ["Ga", 0.3333, 0.6667, 0.3619], ["Ga", 0.3333, 0.1667, 0.3619], ["Ga", 0.5, 0.5, 0.3619], ["Ga", 0.6667, 0.8333, 0.3619], ["Ga", 0.5, 0.0, 0.3619], ["Ga", 0.6667, 0.3333, 0.3619], ["Ga", 0.8333, 0.6667, 0.3619], ["Ga", 0.8333, 0.1667, 0.3619], ["N", 0.1667, 0.6667, 0.3488], ["N", 0.3333, 1.0, 0.3488], ["N", 0.1667, 0.1667, 0.3488], ["N", 0.3333, 0.5, 0.3488], ["N", 0.5, 0.8333, 0.3488], ["N", 0.5, 0.3333, 0.3488], ["N", 0.6667, 0.6667, 0.3488], ["N", 0.8333, 1.0, 0.3488], ["N", 0.6667, 0.1667, 0.3488], ["N", 0.8333, 0.5, 0.3488], ["N", 0.0, 0.8333, 0.3488], ["N", 1.0, 0.3333, 0.3488], ["H", 0.3333, 1.0, 0.3279], ["H", 0.1667, 0.1667, 0.3279], ["H", 0.3333, 0.5, 0.3279], ["H", 0.5, 0.8333, 0.3279], ["H", 0.6667, 0.6667, 0.3279], ["H", 0.6667, 0.1667, 0.3279], ["H", 0.8333, 0.5, 0.3279], ["H", 0.0, 0.8333, 0.3279], ["H", 1.0, 0.3333, 0.3279], ["Ga", 0.9991, 0.4977, 0.0025], ["Ga", 0.1511, 0.8168, 0.9996], ["Ga", 0.9976, 0.0015, 0.0001], ["Ga", 0.17, 0.3376, 0.9994], ["Ga", 0.3342, 0.6671, 0.9993], ["Ga", 0.344, 0.1611, 0.9999], ["Ga", 0.5014, 0.5047, 0.0005], ["Ga", 0.6661, 0.8357, 0.0012], ["Ga", 0.4919, 0.0075, 0.0002], ["Ga", 0.6746, 0.3395, 1.0], ["Ga", 0.826, 0.6643, 0.9986], ["Ga", 0.8338, 0.1668, 0.0012], ["N", 0.1685, 0.6616, 0.0135], ["N", 0.3168, 0.9848, 0.0141], ["N", 0.1743, 0.169, 0.0107], ["N", 0.333, 0.5027, 0.0135], ["N", 0.4956, 0.8386, 0.012], ["N", 0.5034, 0.3362, 0.0122], ["N", 0.6664, 0.6692, 0.0143], ["N", 0.8316, 0.0014, 0.0141], ["N", 0.6656, 0.1649, 0.0134], ["N", 0.837, 0.5039, 0.014], ["N", 0.9935, 0.8319, 0.0122], ["N", 0.9999, 0.3316, 0.0141], ["Ga", 0.1679, 0.6665, 0.0534], ["Ga", 0.3307, 0.9974, 0.0536], ["Ga", 0.1682, 0.1673, 0.0522], ["Ga", 0.3332, 0.5007, 0.0531], ["Ga", 0.499, 0.8341, 0.0526], ["Ga", 0.5008, 0.3343, 0.0527], ["Ga", 0.6673, 0.6669, 0.0534], ["Ga", 0.8328, 0.0001, 0.0535], ["Ga", 0.6667, 0.1662, 0.0533], ["Ga", 0.8335, 0.5009, 0.0534], ["Ga", 0.9986, 0.8326, 0.0525], ["Ga", 0.0001, 0.3331, 0.0536], ["N", 0.0, 0.5, 0.0663], ["N", 0.1667, 0.8333, 0.0663], ["N", 0.0, 0.0, 0.0663], ["N", 0.1667, 0.3333, 0.0663], ["N", 0.3333, 0.6667, 0.0663], ["N", 0.3333, 0.1667, 0.0663], ["N", 0.5, 0.5, 0.0663], ["N", 0.6667, 0.8333, 0.0663], ["N", 0.5, 0.0, 0.0663], ["N", 0.6667, 0.3333, 0.0663], ["N", 0.8333, 0.6667, 0.0663], ["N", 0.8333, 0.1667, 0.0663], ["Ga", 0.0, 0.5, 0.1064], ["Ga", 0.1667, 0.8333, 0.1064], ["Ga", 0.0, 0.0, 0.1064], ["Ga", 0.1667, 0.3333, 0.1064], ["Ga", 0.3333, 0.6667, 0.1064], ["Ga", 0.3333, 0.1667, 0.1064], ["Ga", 0.5, 0.5, 0.1064], ["Ga", 0.6667, 0.8333, 0.1064], ["Ga", 0.5, 0.0, 0.1064], ["Ga", 0.6667, 0.3333, 0.1064], ["Ga", 0.8333, 0.6667, 0.1064], ["Ga", 0.8333, 0.1667, 0.1064], ["N", 0.1667, 0.6667, 0.1195], ["N", 0.3333, 1.0, 0.1195], ["N", 0.1667, 0.1667, 0.1195], ["N", 0.3333, 0.5, 0.1195], ["N", 0.5, 0.8333, 0.1195], ["N", 0.5, 0.3333, 0.1195], ["N", 0.6667, 0.6667, 0.1195], ["N", 0.8333, 1.0, 0.1195], ["N", 0.6667, 0.1667, 0.1195], ["N", 0.8333, 0.5, 0.1195], ["N", 0.0, 0.8333, 0.1195], ["N", 1.0, 0.3333, 0.1195], ["Ga", 0.1667, 0.6667, 0.1596], ["Ga", 0.3333, 1.0, 0.1596], ["Ga", 0.1667, 0.1667, 0.1596], ["Ga", 0.3333, 0.5, 0.1596], ["Ga", 0.5, 0.8333, 0.1596], ["Ga", 0.5, 0.3333, 0.1596], ["Ga", 0.6667, 0.6667, 0.1596], ["Ga", 0.8333, 1.0, 0.1596], ["Ga", 0.6667, 0.1667, 0.1596], ["Ga", 0.8333, 0.5, 0.1596], ["Ga", 0.0, 0.8333, 0.1596], ["Ga", 1.0, 0.3333, 0.1596], ["N", 0.0, 0.5, 0.1727], ["N", 0.1667, 0.8333, 0.1727], ["N", 0.0, 0.0, 0.1727], ["N", 0.1667, 0.3333, 0.1727], ["N", 0.3333, 0.6667, 0.1727], ["N", 0.3333, 0.1667, 0.1727], ["N", 0.5, 0.5, 0.1727], ["N", 0.6667, 0.8333, 0.1727], ["N", 0.5, 0.0, 0.1727], ["N", 0.6667, 0.3333, 0.1727], ["N", 0.8333, 0.6667, 0.1727], ["N", 0.8333, 0.1667, 0.1727], ["Ga", 0.0, 0.5, 0.2128], ["Ga", 0.1667, 0.8333, 0.2128], ["Ga", 0.0, 0.0, 0.2128], ["Ga", 0.1667, 0.3333, 0.2128], ["Ga", 0.3333, 0.6667, 0.2128], ["Ga", 0.3333, 0.1667, 0.2128], ["Ga", 0.5, 0.5, 0.2128], ["Ga", 0.6667, 0.8333, 0.2128], ["Ga", 0.5, 0.0, 0.2128], ["Ga", 0.6667, 0.3333, 0.2128], ["Ga", 0.8333, 0.6667, 0.2128], ["Ga", 0.8333, 0.1667, 0.2128], ["N", 0.1667, 0.6667, 0.2259], ["N", 0.3333, 1.0, 0.2259], ["N", 0.1667, 0.1667, 0.2259], ["N", 0.3333, 0.5, 0.2259], ["N", 0.5, 0.8333, 0.2259], ["N", 0.5, 0.3333, 0.2259], ["N", 0.6667, 0.6667, 0.2259], ["N", 0.8333, 1.0, 0.2259], ["N", 0.6667, 0.1667, 0.2259], ["N", 0.8333, 0.5, 0.2259], ["N", 0.0, 0.8333, 0.2259], ["N", 1.0, 0.3333, 0.2259], ["H", 0.3333, 1.0, 0.2468], ["H", 0.1667, 0.1667, 0.2468], ["H", 0.3333, 0.5, 0.2468], ["H", 0.5, 0.8333, 0.2468], ["H", 0.6667, 0.6667, 0.2468], ["H", 0.6667, 0.1667, 0.2468], ["H", 0.8333, 0.5, 0.2468], ["H", 0.0, 0.8333, 0.2468], ["H", 1.0, 0.3333, 0.2468], ["O", 0.5331, 0.044, 0.6122], ["Si", 0.0745, 0.2792, 0.7186], ["O", 0.2087, 0.6471, 0.9205], ["O", 0.4673, 0.6331, 0.6468], ["O", 0.9186, 0.1696, 0.8713], ["O", 0.7392, 0.2091, 0.8218], ["B", 0.2051, 0.3375, 0.7718], ["B", 0.7547, 0.5955, 0.6827], ["O", 0.2853, 0.8026, 0.7058], ["B", 0.1027, 0.7192, 0.7615], ["O", 0.7604, 0.7071, 0.9235], ["O", 0.9963, 0.333, 0.9175], ["O", 0.2532, 0.6204, 0.8647], ["O", 0.8885, 0.4848, 0.7195], ["O", 0.7302, 0.4109, 0.8365], ["O", 0.5418, 0.6953, 0.9181], ["O", 0.764, 0.5966, 0.6088], ["O", 0.2036, 0.1456, 0.6479], ["O", 0.0263, 0.5463, 0.8763], ["O", 0.1553, 0.8203, 0.8913], ["O", 0.1438, 0.2233, 0.6965], ["O", 0.2175, 0.0591, 0.893], ["O", 0.3093, 0.4262, 0.8347], ["B", 0.4954, 0.7206, 0.6247], ["O", 0.0078, 0.2154, 0.6515], ["O", 0.1302, 0.8665, 0.674], ["B", 0.0171, 0.6177, 0.9502], ["O", 0.1746, 0.9478, 0.8498], ["Si", 0.5371, 0.3455, 0.9069], ["B", 0.007, 0.2395, 0.6239], ["O", 0.4096, 0.8704, 0.9261], ["O", 0.3951, 0.2318, 0.7414], ["O", 0.1711, 0.3271, 0.7452], ["O", 0.9666, 0.0083, 0.9639], ["O", 0.621, 0.4638, 0.9297], ["O", 0.7163, 0.8076, 0.8841], ["O", 0.8646, 0.7231, 0.6905], ["B", 0.3833, 0.2622, 0.7688], ["O", 0.1592, 0.3733, 0.9631], ["O", 0.0595, 0.1984, 0.8319], ["B", 0.2443, 0.1886, 0.8975], ["B", 0.3914, 0.7011, 0.8597], ["O", 0.3004, 0.7812, 0.6535], ["B", 0.92, 0.078, 0.9495], ["O", 0.9035, 0.0696, 0.9223], ["O", 0.8982, 0.1892, 0.963], ["O", 0.81, 0.4033, 0.792], ["B", 0.3189, 0.2527, 0.6356], ["O", 0.4556, 0.5177, 0.6078], ["B", 0.4376, 0.5058, 0.6353], ["O", 0.715, 0.5681, 0.6557], ["O", 0.0897, 0.7334, 0.9654], ["B", 0.1908, 0.8613, 0.8347], ["O", 0.9182, 0.1556, 0.726], ["B", 0.6557, 0.3403, 0.859], ["O", 0.6453, 0.8203, 0.9645], ["B", 0.4841, 0.1923, 0.7539], ["O", 0.1757, 0.8571, 0.7514], ["Si", 0.0936, 0.6647, 0.9003], ["O", 0.7846, 0.6005, 0.964], ["B", 0.7835, 0.1099, 0.7186], ["O", 0.6396, 0.0103, 0.8512], ["O", 0.0639, 0.6071, 0.6775], ["O", 0.3682, 0.6881, 0.9574], ["B", 0.561, 0.0177, 0.7425], ["O", 0.4723, 0.6655, 0.8448], ["O", 0.6606, 0.153, 0.6517], ["O", 0.9788, 0.8756, 0.8801], ["O", 0.9776, 0.6598, 0.7735], ["O", 0.9171, 0.776, 0.6386], ["B", 0.6949, 0.6126, 0.8229], ["O", 0.4874, 0.5391, 0.9648], ["B", 0.5735, 0.9434, 0.8748], ["B", 0.7609, 0.3412, 0.8164], ["O", 0.3669, 0.2269, 0.6121], ["O", 0.6196, 0.4047, 0.8784], ["O", 0.6189, 0.8046, 0.6129], ["B", 0.7984, 0.6478, 0.6344], ["Si", 0.1502, 0.3627, 0.8241], ["O", 0.9732, 0.9833, 0.6732], ["B", 0.7238, 0.5904, 0.9391], ["O", 0.9714, 0.6077, 0.9243], ["O", 0.1321, 0.3322, 0.6116], ["Si", 0.9895, 0.1983, 0.9008], ["O", 0.3688, 0.7204, 0.6124], ["B", 0.9521, 0.1137, 0.8486], ["O", 0.8786, 0.9746, 0.8438], ["B", 0.6763, 0.7372, 0.9078], ["Si", 0.967, 0.4621, 0.6935], ["Si", 0.8436, 0.8387, 0.8623], ["O", 0.3814, 0.3818, 0.6486], ["O", 0.071, 0.4372, 0.8386], ["O", 0.4423, 0.1163, 0.9714], ["Si", 0.0176, 0.3524, 0.9498], ["O", 0.0673, 0.4086, 0.7052], ["Si", 0.8183, 0.5428, 0.7787], ["B", 0.6303, 0.1668, 0.625], ["O", 0.7498, 0.6084, 0.7982], ["B", 0.1168, 0.5342, 0.8587], ["O", 0.4515, 0.8231, 0.8737], ["O", 0.376, 0.3002, 0.9039], ["O", 0.7044, 0.3118, 0.9646], ["B", 0.6674, 0.141, 0.8449], ["O", 0.4749, 0.225, 0.7814], ["O", 0.6933, 0.2952, 0.6122], ["O", 0.6222, 0.0028, 0.9005], ["B", 0.7706, 0.4934, 0.724], ["O", 0.1832, 0.6581, 0.754], ["O", 0.1458, 0.2305, 0.8978], ["Si", 0.2848, 0.8095, 0.7388], ["O", 0.1423, 0.376, 0.7912], ["O", 0.552, 0.5247, 0.8258], ["O", 0.5408, 0.2101, 0.9194], ["B", 0.3255, 0.7379, 0.9334], ["B", 0.4431, 0.5375, 0.8349], ["O", 0.5589, 0.1408, 0.7425], ["O", 0.9956, 0.4826, 0.9626], ["O", 0.6067, 0.0527, 0.9471], ["B", 0.5473, 0.9711, 0.9237], ["B", 0.1275, 0.926, 0.8791], ["O", 0.6926, 0.4955, 0.7022], ["O", 0.6812, 0.0201, 0.7362], ["Si", 0.0862, 0.1461, 0.6677], ["O", 0.853, 0.3594, 0.6711], ["O", 0.3074, 0.3101, 0.781], ["O", 0.7797, 0.7038, 0.8426], ["Si", 0.5767, 0.1832, 0.9495], ["O", 0.6175, 0.2032, 0.8625], ["O", 0.7308, 0.4984, 0.7501], ["O", 0.2063, 0.7772, 0.8207], ["B", 0.288, 0.7732, 0.6261], ["Si", 0.5188, 0.6823, 0.9509], ["O", 0.4439, 0.8944, 0.7489], ["O", 0.2023, 0.8025, 0.6117], ["Si", 0.9741, 0.8401, 0.6693], ["B", 0.7546, 0.2197, 0.672], ["O", 0.7433, 0.1417, 0.6946], ["Si", 0.1945, 0.7649, 0.6782], ["O", 0.8829, 0.1656, 0.6104]]}, "definitions": "The barrier for holes is the channel's valence edge less the insulator's, and that for electrons is the insulator's conduction edge less the channel's. By our own rule, the glass's valence edge passes over one filled level for every 20 anions, which in oxides usually puts it 0.2 to 0.7 eV under the highest, and with nitrogen can put it further. Its conduction edge passes over up to as many empty levels that are spread over fewer than ten atoms.", "run_times": ["r²SCAN and HSE06 on the channel's crystal (4 atoms): 11 s on 16 vCPUs (Intel Xeon).", "melt, quench and vibrations of the glass with PET-MAD, 6 runs (122 atoms): 3,796 to 4,009 s each on 4 vCPUs (AMD EPYC).", "r²SCAN relaxation of the glass in the DFT code, 6 runs (122 atoms): 417 to 1,192 s each on 16 vCPUs (AMD EPYC, Intel Xeon).", "levels of the glass in the DFT code, once with HSE06 and twice with dielectric-dependent PBE0, 6 runs (122 atoms): 204 to 392 s each on 16 vCPUs (AMD EPYC).", "melt and quench of the insulator on the channel with PET-MAD, 10 runs (307 atoms): 1,532 to 2,630 s each on 16 vCPUs (AMD EPYC).", "r²SCAN relaxation of the stack in the DFT code, 10 runs (397 atoms): 406 to 893 s each on 16 vCPUs (AMD EPYC, Intel Xeon)."]}